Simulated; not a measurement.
{"formula": "CsLiMg2Cl6", "space_group": "C2/c", "property": "relaxed structure and formation energy", "method": {"name": "r²SCAN+rVV10", "program": "dft"}, "notes": ["The hull is built from a list of measured and predicted phases of these elements, in the same method. Most of those were relaxed by a learned potential and then loosely by DFT, which in a few left the potential's cell as it was.", "A label such as Cl1 counts that element's sites, in the structure's order.", "The formation energy is relative to bcc Cs, bcc Li, hcp Mg and Cl₂ molecules.", "Our list of phases has no other structure of this formula, so none was compared.", "The gap of a halide in r²SCAN+rVV10 is typically 25 to 35% too narrow, by our tests."], "caution": "Some of these results are doubtful; see the notes after them.", "structure": {"cell": {"a": 11.382, "b": 15.278, "c": 7.567, "beta": 111.92}, "sites": [["Cs", "4e", 0, 0.1052, 0.25], ["Li", "4e", 0, 0.8018, 0.25], ["Mg", "8f", 0.1283, 0.4175, 0.1459], ["Cl", "8f", 0.0837, 0.2751, 0.0342], ["Cl", "8f", 0.1483, 0.0888, 0.7352], ["Cl", "8f", 0.1176, 0.4473, 0.4632]], "relaxed_in": "r²SCAN+rVV10", "before_relaxation": {"source": "a calculated one from the Alexandria database", "space_group": "C2/c", "cell": {"a": 13.377, "b": 14.564, "c": 7.61, "beta": 110.85}, "sites": [["Cs", "4e", 0, 0.112, 0.25], ["Li", "4e", 0, 0.7815, 0.25], ["Mg", "8f", 0.1844, 0.421, 0.1687], ["Cl", "8f", 0.0873, 0.289, 0.0421], ["Cl", "8f", 0.1291, 0.1016, 0.7296], ["Cl", "8f", 0.1483, 0.4545, 0.4508]]}}, "values": {"formation_energy_eV_per_atom": -2.144, "energy_above_hull_meV_per_atom": 126, "cohesive_energy_eV_per_atom": 3.53, "band_gap_eV": 5.49, "gap_is_direct": false, "least_direct_gap_eV": 5.51, "density_g_per_cm3": 2.18, "volume_Å3_per_atom": 30.52, "magnetic_order": "none", "dimensions_of_bonding": 3, "is_polar": false, "nearest_neighbours_Å": {"Li–Cl": 2.32, "Mg–Cl": 2.32, "Cs–Cl": 3.39}, "neighbours": {"Cs": "8 Cl (2 at 3.39, 4 at 3.43 and 2 at 4.15 Å) and 2 Li at 4.04 Å [2 more Cl at 4.80 Å]", "Li": "4 Cl (2 at 2.32 and 2 at 2.41 Å) [LiCl₄ tetrahedron, angles 92 to 119°]", "Mg": "5 Cl at 2.32 to 2.64 Å [MgCl₅ trigonal bipyramid]", "Cl1": "1 Mg at 2.32 Å, 1 Li at 2.32 Å and 1 Cs at 3.39 Å", "Cl2": "1 Mg at 2.36 Å, 1 Li at 2.41 Å and 2 Cs at 3.43 Å", "Cl3": "3 Mg (1 at 2.46, 1 at 2.49 and 1 at 2.64 Å) and 1 Cs at 4.15 Å"}, "shortest_distances_of_other_pairs_Å": {"Mg–Mg": 3.8}, "lowest_mixture_of_other_formulas": [{"formula": "CsMgCl3", "space_group": "P6_3/mmc", "share_of_atoms": 0.5, "formation_energy_eV_per_atom": -2.352, "structure_is_from": "the Materials Project"}, {"formula": "Li2MgCl4", "space_group": "Imma", "share_of_atoms": 0.35, "formation_energy_eV_per_atom": -2.171, "structure_is_from": "the Materials Project"}, {"formula": "MgCl2", "space_group": "R-3m", "share_of_atoms": 0.15, "formation_energy_eV_per_atom": -2.229, "structure_is_from": "the Materials Project"}], "energy_above_that_mixture_meV_per_atom": 126}, "notes_on_the_results": {"notes": ["DFT reaches this structure both by itself and after a learned potential has taken the relaxation's first steps. No distortion of lower symmetry was looked for, except any that an order of spins or orbitals brings, so the crystal may be unstable against one.", "The crystal's relaxation moved far from the starting structure.", "Through its 4 Cl, Li shares corners with 4 Mg. Through its 5 Cl, Mg shares edges with 2 Mg, and corners with 2 Li and 2 Mg (Mg–Cl–Mg 133°). That count leaves out Cs.", "No moments survive from a start with parallel spins.", "The band gap is indirect, from a point near k = (0.64, 0.05, −0.39) to Γ. The least direct gap lies at Γ. Here k is in the reciprocal axes of the conventional cell."], "on_the_method": {"known_error": "On compounds with a large volume per atom in our tests, it missed measured formation enthalpies by 0.06 eV per atom and volumes by 1.7% on average. Its competing phases and elements may have used any of our builds. Put on one zero, their energies agreed within 0.13 meV per atom in nine of ten, but about one magnetic run in fifty ended in another state."}}, "run_times": {"relaxation_and_ground_state": ["The learned potential PET-MAD, first guess at the structure, which DFT may not use (20 atoms): 18 s on 4 vCPUs (AMD EPYC).", "r²SCAN+rVV10 single point, 3 runs (20 atoms): from 10 s (18 k-points, spin-polarised) to 14 s (60 k-points) on 16 vCPUs (Intel Xeon), summing to 37 s.", "r²SCAN+rVV10 relaxation, 4 runs (20 atoms): from 11 s (12 k-points, 2 steps) to 23 s (18 k-points, 11 steps) on 16 vCPUs (Intel Xeon), summing to 66 s.", "r²SCAN+rVV10 single point with band energies, 2 runs (20 atoms, 18 k-points): 10 s (bands at 22 k-points) and 11 s (bands at 64 k-points) on 16 vCPUs (Intel Xeon).", "Together these used 34 vCPU-minutes."]}}